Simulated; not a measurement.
{"formula": "NaBO2", "space_group": "R-3c", "property": "relaxed structure and ground state", "method": {"name": "PBE+D3", "program": "dft", "in_general": "The crystal is relaxed with density functional theory in a plane-wave PAW code, using PBE+D3, with spin. That is PBE, a GGA functional, with the D3(BJ) correction for dispersion forces. DFT starts from a learned potential's guess (PET-MAD or PET-OMat) where that lies near the starting structure, and from the starting structure too where the guess goes far. A few collinear magnetic orders are tried wherever a moment survives, and the relaxation keeps the starting symmetry unless such an order lowers it. All this is at 0 K, for perfectly ordered crystals, without zero-point energy, spin–orbit coupling or a Hubbard U."}, "structure": {"cell": {"a": 11.922, "c": 6.346}, "sites": [["Na", "18e", 0.4383, 0, 0.25], ["B", "18e", 0.1211, 0, 0.25], ["O", "18e", 0.2314, 0, 0.25], ["O", "18e", 0.8832, 0, 0.25]], "relaxed_in": "PBE+D3", "starting_structure": "a calculated one from the Materials Project", "before_relaxation": {"space_group": "R-3c", "cell": {"a": 11.839, "c": 6.311}, "sites": [["Na", "18e", 0.4368, 0, 0.25], ["B", "18e", 0.1218, 0, 0.25], ["O", "18e", 0.2323, 0, 0.25], ["O", "18e", 0.8832, 0, 0.25]]}}, "values": {"volume_Å3_per_atom": 10.85, "density_g_per_cm3": 2.52, "formation_energy_eV_per_atom": -2.304, "band_gap_eV": 4.31, "least_direct_gap_eV": 4.31, "magnetic_order": "none"}, "notes_on_the_results": {"notes": ["Relaxed NaBO₂: space group R-3c, 24 atoms in the primitive cell, 10.85 Å³ per atom, 2.52 g/cm³", "Neighbours: Na has 7 O (2 at 2.45, 3 at 2.47 and 2 at 2.59 Å). B has 3 O (1 at 1.31 and 2 at 1.42 Å). O1 has 1 B at 1.31 Å and 5 Na (2 at 2.45, 1 at 2.47 and 2 at 2.59 Å). O2 has 2 B at 1.42 Å (124° apart) and 2 Na at 2.47 Å. The shortest Na–B distance is 2.84 Å and Na–Na 3.03 Å.", "Formation energy: −2.304 eV per atom, from bcc Na (space group Im-3m), α-rhombohedral B (space group R-3m) and O₂ molecules.", "Magnetism: no moments survive from a start with parallel spins.", "Band gap (PBE+D3): 4.31 eV, direct, at Γ."]}, "run_times": {"this_calculation": ["The learned potential PET-MAD, first guess at the structure, which DFT may not use (24 atoms): 12 s on 4 vCPUs (Intel Xeon).", "PBE+D3 single point, 2 runs (24 atoms): 7 s (54 k-points, spin-polarised) and 9 s (175 k-points) on 4 vCPUs (AMD EPYC).", "PBE+D3 relaxation (24 atoms, 54 k-points, 7 steps): 9 s on 4 vCPUs (AMD EPYC).", "PBE+D3 single point with band energies, 2 runs (24 atoms, 54 k-points): 5 s (bands at 3 k-points) and 9 s (bands at 48 k-points) on 4 vCPUs (AMD EPYC).", "s-dftd3, D3 dispersion energies at several volumes (24 atoms): 2 s on 4 vCPUs (Intel Xeon).", "Together these used 3.5 vCPU-minutes."]}}